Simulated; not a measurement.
{"formula": "Ba2BiTe", "space_group": "Cmcm", "property": "relaxed structure and formation energy", "method": {"name": "r²SCAN+rVV10", "program": "our DFT code"}, "notes": ["The hull is built from a list of measured and predicted phases of these elements, in the same method. Most of those were relaxed by a learned potential and then loosely by DFT, which in a few left the potential's cell as it was.", "Without spin–orbit coupling, which lowers free atoms of Tl, Pb, Bi and Po, the cohesive energy is too high.", "A label such as Ba1 counts that element's sites, in the structure's order.", "The formation energy is relative to bcc Ba, rhombohedral Bi and trigonal Te.", "Our list of phases has no other structure of this formula, so none was compared.", "r²SCAN+rVV10 can give a metal moments that are too large, or that the real one lacks, and can choose the wrong order."], "caution": "Some of these results are doubtful; see the notes after them.", "values": {"formation_energy_eV_per_atom": -1.52, "energy_above_hull_meV_per_atom": 89, "cohesive_energy_eV_per_atom": 3.9, "band_gap_eV": 0.0, "states_at_fermi_level_per_eV_per_atom": 0.1, "unenhanced_sommerfeld_coefficient_mJ_per_K2_per_mol_of_atoms": 0.24, "density_g_per_cm3": 5.94, "volume_Å3_per_atom": 42.74, "magnetic_order": "antiferromagnetic", "kind_of_order_is_decided_in_this_method": true, "net_moment_μB_per_formula_unit": 0.0, "formation_energy_with_spin_orbit_eV_per_atom": -1.536, "band_gap_with_spin_orbit_eV": 0.0, "states_at_fermi_level_with_spin_orbit_per_eV_per_atom": 0.34, "dimensions_of_bonding": 3, "is_polar": false, "nearest_neighbours_Å": {"Ba–Te": 3.44, "Bi–Bi": 3.54}, "neighbours": {"Ba1": "1 Te at 3.44 Å and 6 Bi (4 at 3.58 and 2 at 3.81 Å)", "Ba2": "5 Te (1 at 3.48 and 4 at 3.55 Å) and 1 Bi at 3.76 Å", "Bi": "2 Bi at 3.54 Å and 7 Ba (4 at 3.58, 1 at 3.76 and 2 at 3.81 Å)", "Te": "6 Ba (1 at 3.44, 1 at 3.48 and 4 at 3.55 Å) [TeBa₆ octahedron]"}, "lowest_mixture_of_other_formulas": [{"formula": "BaTe", "space_group": "Fm-3m", "share_of_atoms": 0.5, "formation_energy_eV_per_atom": -2.114, "structure_is_from": "the Materials Project"}, {"formula": "Ba11Bi10", "space_group": "Immm", "share_of_atoms": 0.404, "formation_energy_eV_per_atom": -1.142, "structure_is_by_analogy": true}, {"formula": "Ba2Bi3", "space_group": "Immm", "share_of_atoms": 0.096, "formation_energy_eV_per_atom": -0.952, "structure_is_from": "the Materials Project"}], "energy_above_that_mixture_meV_per_atom": 89}, "structure": {"cell": {"a": 4.97, "b": 27.119, "c": 5.074}, "sites": [["Ba", "4c", 0, 0.0611, 0.25], ["Ba", "4c", 0, 0.3159, 0.25], ["Bi", "4c", 0, 0.4546, 0.25], ["Te", "4c", 0, 0.1878, 0.25]], "relaxed_in": "r²SCAN+rVV10", "before_relaxation": {"source": "a calculated one from the Alexandria database", "space_group": "Cmcm", "cell": {"a": 5.095, "b": 27.574, "c": 4.989}, "sites": [["Ba", "4c", 0, 0.0626, 0.25], ["Ba", "4c", 0, 0.3151, 0.25], ["Bi", "4c", 0, 0.4547, 0.25], ["Te", "4c", 0, 0.1882, 0.25]]}}, "notes_on_the_results": {"notes": ["DFT reaches this structure both by itself and after a learned potential has taken the relaxation's first steps. No distortion of lower symmetry was looked for, except any that an order of spins or orbitals brings, so the crystal may be unstable against one.", "The values with spin–orbit coupling rest on a further run, with no atom moved and the spins started along c. All the others leave it out. In our tests on six compounds, our DFT code and VASP differed by 0.01 eV per atom on average in the coupling's effect on the formation energy. The coupling's change in the states at the Fermi level is only rough, above all near a band's edge, since its tetrahedra aren't corrected for the bands' curvature. The states vary steeply with energy near the Fermi level, so their average can be far from the density at that level itself.", "The states at the Fermi level are averaged over about 0.1 eV. Its bands overlap so little that this average may be what gives it most of them, so they and the Sommerfeld coefficient are only rough.", "Through its 1 Te, Ba1 shares corners with 5 Ba (Ba–Te–Ba 88 to 180°). Through its 5 Te, Ba2 shares edges with 8 Ba, and corners with 9 Ba (Ba–Te–Ba 88 to 180°). That count leaves out Bi.", "It has no gap, as the valence and conduction bands overlap, by at least 0.15 eV.", "With spin–orbit coupling it has no gap, as the valence and conduction bands overlap by at least 0.31 eV. Without it there is none, as they overlap by at least 0.15 eV. The two overlaps come from different k-points, so a change in them needn't all be the coupling's.", "Its bands, in r²SCAN+rVV10, touch or overlap only slightly, and that functional can close a real gap.", "The moments vanish in a run with spin–orbit coupling, so the magnetic order that is given may exist only without it."], "on_the_method": {"known_error": "On compounds with a large volume per atom in our tests, it missed measured formation enthalpies by 0.06 eV per atom and volumes by 1.7% on average. Its competing phases and elements may have used any of our builds. Put on one zero, their energies agreed within 0.13 meV per atom in nine of ten, but about one magnetic run in fifty ended in another state."}}, "run_times": {"relaxation_and_ground_state": ["The learned potential PET-MAD, first guess at the structure, which DFT may not use (8 atoms): 12 s on 4 vCPUs (AMD EPYC).", "Our DFT code, r²SCAN+rVV10 single point, 4 runs (8 atoms): from 8 s (100 k-points, light settings) to 18 s (30 k-points, spin-polarised) on 4 vCPUs (AMD EPYC), summing to 58 s.", "Our DFT code, r²SCAN+rVV10 single point, 9 runs (spin-polarised, light settings): from 9 s (8 atoms, 140 k-points) to 24 s (16 atoms, 70 k-points) on 16 vCPUs (AMD EPYC), summing to 2.4 min.", "Our DFT code, r²SCAN+rVV10 relaxation, 5 runs (spin-polarised): from 10 s (8 atoms, 42 k-points, 4 steps) to 39 s (16 atoms, 140 k-points, 2 steps) on 16 vCPUs, summing to 2.4 min.", "Our DFT code, r²SCAN+rVV10 single point (8 atoms, 100 k-points, spin-polarised, light settings): 1.8 min on 4 vCPUs (AMD EPYC).", "Our DFT code, r²SCAN+rVV10 single point with band energies, 2 runs (16 atoms, 140 k-points, spin-polarised): 43 s (bands at 20 k-points) and 81 s (bands at 117 k-points) on 16 vCPUs (AMD EPYC).", "Our DFT code, r²SCAN+rVV10 single point with density of states (16 atoms, 30 k-points, 240-point k-mesh for the density of states, spin-polarised): 37 s on 16 vCPUs (AMD EPYC).", "Our DFT code, r²SCAN+rVV10+SOC single point with density of states, 2 runs (16 atoms, 30 k-points, 240-point k-mesh for the density of states): 2.3 to 2.5 min each on 16 vCPUs (AMD EPYC).", "Our DFT code, r²SCAN+rVV10+SOC single point with band energies (16 atoms, 30 k-points, bands at 12 k-points): 1.7 min on 16 vCPUs (AMD EPYC).", "Our DFT code, r²SCAN+rVV10+SOC single point with density of states (16 atoms, 30 k-points, 240-point k-mesh for the density of states): 13 min on 32 vCPUs (AMD EPYC).", "Together these used 11 vCPU-hours."]}}